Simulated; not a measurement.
{"formula": "La2PI2", "space_group": "P-3m1", "property": "orbital make-up of the electronic states", "method": {"name": "r²SCAN+rVV10, with Löwdin's projections of the states", "program": "our DFT code", "known_error": "In our tests on 61 crystals, our DFT code and VASP agreed within 0.05 eV on a centre and 1 point on a share nine times in ten, but another choice of orbitals often changes a share by 10 to 60% of itself, and typically moves a centre by 0.1 eV, or by 0.3 for an early metal's d and 0.7 for a metal's p."}, "notes": ["Our DFT code projects the states on free atoms' orbitals, made orthogonal by Löwdin's method, and our own script averages over energy, so counts and shares are approximate.", "A shell's centre is the mean energy of the middle 80% of its filled states, over all its element's atoms, and its marks are the means around their 10% and 90% points. Its count includes its share of the bonds, so a formally empty shell has one too.", "Energies are from the Fermi level, and states are counted down to −12 eV, or −17 for La 5d, P 3p and I 5p. A shell may have gaps between its marks, so its centre is a mean and needn't be a level. Weight in a distant band can pull a mark far out, and the centre too.", "Densities of states are of both spins, and are converged to about 5%, except beside narrow peaks and in dips. Those at the Fermi level are averaged over about 0.1 eV, so beside a steep edge they take in its tail.", "The rest of the states lies in shells that aren't named, such as most elements' outer s, or in no orbital, as between the atoms. Most metals' empty p shells aren't projected on, so their neighbours' counts and shares take in part of that weight.", "The d shell of La is wide enough to take in part of the neighbours' states, so its weight in the filled states and at the Fermi level can be too high.", "The f shell of La is empty in the free atom, so its count is mixed in from other states, and its weight in the filled states and at the Fermi level depends much on the projection.", "These states are calculated without spin–orbit coupling, which would split I 5p."], "values": {"filled_shells": {"La 5d": {"electrons_per_atom": 2.0, "centre_eV": null, "lower_mark_eV": null, "upper_mark_eV": -0.3}, "La 4f": {"electrons_per_atom": 0.2, "centre_eV": -2.55, "lower_mark_eV": -4.8, "upper_mark_eV": -0.4}, "P 3p": {"electrons_per_atom": 3.8, "centre_eV": -2.62, "lower_mark_eV": -3.6, "upper_mark_eV": -2.3}, "I 5p": {"electrons_per_atom": 5.2, "centre_eV": -3.82, "lower_mark_eV": -4.7, "upper_mark_eV": -2.8}}, "states_at_the_fermi_level_per_eV_per_atom": 0.35, "mean_states_per_eV_per_atom_in_ranges_from_the_fermi_level": {"−1.5 to 0 eV": 0.13, "−0.3 to 0 eV": 0.32, "0 to 0.3 eV": 0.4, "0 to 1.5 eV": 0.52}, "shares_at_the_fermi_level_percent": {"La 5d": 79, "La 4f": 10, "I 5p": 5, "P 3p": 3, "the rest": 4}, "states_at_the_fermi_level_per_eV_per_atom_of_its_element": {"La 5d": 0.7, "La 4f": 0.085, "P 3p": 0.046, "I 5p": 0.047}}, "structure": {"cell": {"a": 4.321, "c": 10.914}, "sites": [["La", "2d", "1/3", "2/3", 0.1479], ["P", "1a", 0, 0, 0], ["I", "2d", "1/3", "2/3", 0.6569]], "relaxed_in": "r²SCAN+rVV10", "starting_structure": "a calculated one from the Materials Project"}, "ground_state": {"method": "r²SCAN+rVV10", "program": "our DFT code", "energy_above_hull_meV_per_atom": 0, "magnetic_order": "none"}, "notes_on_the_results": {"notes": ["Part of La 5d lies far down, among the s bands, which pull its lower mark down to −8.7 eV, and can pull its centre too, which comes out at −3.09 eV, so neither is given as a value.", "Within 1.5 eV of the Fermi level the density of states, per eV and atom and averaged over about 0.1 eV, is highest (1.61) at the upper end of that range. Unaveraged, it is under 0.002, as in a gap or a very light band, from about −2.15 to −0.75 eV."]}, "run_times": {"this_property": ["Our DFT code, r²SCAN+rVV10 single point with density of states (5 atoms, 400 k-points, 1,944-point k-mesh for the density of states): 13 s on 16 vCPUs (AMD EPYC)."]}}